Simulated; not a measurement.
{"formula": "YCoB2", "space_group": "Pnma", "property": "orbital make-up of the electronic states", "method": {"name": "r²SCAN, with Löwdin's projections of the states", "program": "our DFT code", "known_error": "In our tests on 61 crystals, our DFT code and VASP agreed within 0.05 eV on a centre and 1 point on a share nine times in ten, but another choice of orbitals often changes a share by 10 to 60% of itself, and typically moves a centre by 0.1 eV, or by 0.3 for an early metal's d and 0.7 for a metal's p."}, "notes": ["Our DFT code projects the states on free atoms' orbitals, made orthogonal by Löwdin's method, and our own script averages over energy, so counts and shares are approximate.", "A shell's centre is the mean energy of the middle 80% of its filled states, over all its element's atoms, and its marks are the means around their 10% and 90% points. Its count includes its share of the bonds, so a formally empty shell has one too.", "Energies are from the valence-band top, and states are counted down to −12 eV, or −17 for Y 4d and B 2p. A shell may have gaps between its marks, so its centre is a mean and needn't be a level. Weight in a distant band can pull a mark far out, and the centre too.", "The shares of the highest filled and the lowest empty state are means over any states that are degenerate with them. Those within 0.3 eV can differ, since a flatter band nearby can outweigh that state.", "The rest of the states lies in shells that aren't named, such as most elements' outer s, or in no orbital, as between the atoms. Most metals' empty p shells aren't projected on, so their neighbours' counts and shares take in part of that weight.", "The d shell of Y is wide enough to take in part of the neighbours' states, so its weight in the filled states can be too high.", "The remaining notes are on the crystal's structure and ground state.", "r²SCAN puts the magnetic metals Cr, Fe and Co too low in energy beside many of their compounds, so one that has been made can seem unstable, most of all where that element is among its competing phases.", "r²SCAN can choose the wrong magnetic order, or give one to a crystal that really has none."], "caution": "The crystal's structure or ground state is in some doubt; see the notes after the results.", "structure": {"cell": {"a": 5.766, "b": 5.222, "c": 6.096}, "sites": [["Y", "4c", 0.0053, 0.25, 0.1571], ["Co", "4c", 0.1824, 0.25, 0.6805], ["B", "8d", 0.1251, 0.5884, 0.4576]], "relaxed_in": "r²SCAN", "starting_structure": "a calculated one from the Alexandria database"}, "values": {"filled_shells": {"Y 4d": {"electrons_per_atom": 2.1, "centre_eV": -2.95, "lower_mark_eV": -8.0, "upper_mark_eV": -0.7}, "Co 3d": {"electrons_per_atom": 7.8, "centre_eV": -1.97, "lower_mark_eV": -3.9, "upper_mark_eV": -0.6}, "B 2p": {"electrons_per_atom": 2.6, "centre_eV": -3.9, "lower_mark_eV": -8.2, "upper_mark_eV": -1.1}}, "shares_within_0.3_eV_of_the_valence_band_top_percent": {"Co 3d": 56, "B 2p": 26, "Y 4d": 12, "the rest": 6}, "shares_within_0.3_eV_of_the_conduction_band_bottom_percent": {"Co 3d": 61, "Y 4d": 19, "B 2p": 13, "the rest": 7}, "shares_of_the_highest_filled_state_percent": {"Co 3d": 57, "B 2p": 17, "Y 4d": 16, "the rest": 10}, "shares_of_the_lowest_empty_state_percent": {"Co 3d": 62, "Y 4d": 23, "B 2p": 9, "the rest": 7}}, "ground_state": {"method": "r²SCAN", "program": "our DFT code", "energy_above_hull_meV_per_atom": 77, "magnetic_order": "antiferromagnetic"}, "notes_on_the_results": {"notes": ["The remaining notes are on the crystal's structure and ground state.", "Calculated moments can open a gap as narrow as this crystal's in one that is really a metal, as r²SCAN's do in TaSe₂, though a real gap may also be wider."]}, "run_times": {"this_property": ["Our DFT code, r²SCAN single point with density of states (16 atoms, 150 k-points, 990-point k-mesh for the density of states, spin-polarised): 1.8 min on 16 vCPUs (AMD EPYC)."]}}